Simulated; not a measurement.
{"material": "amorphous Sb₆₀Se₃₀Te₁₀", "nominal_atomic_percent": {"Sb": 60.0, "Se": 30.0, "Te": 10.0}, "how_its_cells_were_made": "A learned potential (a NEP) cooled 6 melts of about 100 atoms (starting temperature 1200 K) at 0.7 to 2.1 K/ps, under 0.3 GPa, and another, PET-MAD, annealed them. VASP, in r²SCAN+rVV10 without spin, then relaxed each glass's atoms and volume at 0 K. The melts were cooled under a load, which was chosen to bring six trial glasses near their measured densities. So fast a quench leaves more disorder than a real glass has, and the composition may really crystallise or unmix.", "cell": "Number 4 of 5. One cell's values scatter about the glass's.", "atoms_in_the_cell": {"Sb": 60, "Se": 30, "Te": 10}, "structure": {"method": "A learned potential's quench, last relaxed in r²SCAN+rVV10 by our DFT code.", "cubic_cell_side_angstrom": 14.715, "positions_angstrom": {"Sb": [[7.31, 13.17, 13.67], [5.92, 9.52, 12.83], [8.68, 9.27, 12.07], [8.55, 8.63, 1.2], [4.28, 2.95, 4.11], [11.0, 9.85, 4.84], [3.9, 0.04, 9.98], [4.61, 12.99, 3.79], [9.84, 4.51, 0.05], [13.53, 13.17, 12.88], [14.67, 7.06, 8.84], [13.92, 5.5, 6.54], [12.05, 7.48, 9.89], [11.94, 2.76, 5.33], [13.17, 13.38, 4.69], [6.46, 10.85, 6.25], [14.11, 11.09, 9.8], [9.77, 11.66, 13.37], [3.69, 5.31, 2.55], [4.59, 12.98, 7.5], [2.01, 6.78, 4.4], [6.98, 0.04, 7.62], [0.48, 1.86, 13.56], [10.73, 4.89, 9.16], [8.54, 3.2, 5.36], [14.64, 9.31, 6.21], [5.22, 11.09, 10.48], [11.68, 7.83, 13.0], [6.8, 3.83, 8.96], [9.23, 13.69, 3.61], [8.76, 10.76, 9.57], [10.67, 9.18, 8.07], [2.66, 0.33, 6.49], [0.6, 13.8, 9.9], [6.38, 2.17, 2.28], [2.17, 3.34, 9.4], [5.95, 1.81, 13.08], [2.67, 1.47, 2.18], [11.37, 5.57, 2.27], [13.03, 0.38, 2.27], [4.46, 5.11, 12.12], [3.39, 10.27, 3.45], [2.89, 10.51, 0.12], [8.39, 7.02, 7.12], [14.5, 4.64, 10.53], [1.66, 10.56, 12.2], [13.99, 4.39, 1.67], [3.16, 9.09, 10.17], [13.84, 1.45, 10.98], [14.38, 2.4, 3.81], [1.93, 14.05, 3.93], [12.64, 11.22, 7.3], [0.18, 10.84, 1.37], [11.04, 0.11, 6.02], [5.89, 6.94, 3.57], [4.17, 8.38, 5.48], [0.15, 7.92, 1.15], [11.12, 1.46, 12.01], [14.6, 8.08, 13.0], [9.98, 14.42, 9.99]], "Se": [[13.16, 3.25, 7.65], [11.46, 14.43, 13.91], [13.14, 10.87, 14.1], [5.26, 3.47, 0.28], [1.06, 11.02, 4.52], [11.02, 12.13, 11.03], [13.0, 8.31, 4.35], [10.53, 1.17, 2.67], [7.26, 0.9, 4.94], [0.72, 14.09, 14.41], [11.63, 7.85, 1.06], [6.95, 3.88, 11.88], [5.49, 7.45, 11.34], [6.68, 9.33, 8.41], [12.04, 14.65, 8.42], [8.53, 6.33, 9.65], [7.97, 6.31, 0.14], [5.94, 8.84, 1.77], [11.29, 5.3, 12.73], [0.33, 14.23, 7.35], [8.95, 2.41, 8.51], [3.87, 5.29, 9.56], [8.21, 0.87, 14.09], [3.1, 2.29, 11.63], [5.15, 1.93, 7.93], [6.66, 4.92, 6.31], [12.94, 2.59, 0.1], [8.64, 12.1, 6.44], [10.58, 5.62, 6.63], [8.06, 4.11, 2.93]], "Te": [[1.83, 10.95, 8.36], [7.7, 12.17, 1.64], [1.91, 4.71, 6.31], [6.66, 14.46, 10.64], [1.18, 5.54, 12.8], [8.85, 8.2, 4.03], [3.63, 12.82, 12.15], [11.51, 11.89, 2.85], [2.93, 7.68, 0.42], [4.45, 14.15, 1.18]]}}, "density": {"method": "The volume that VASP's r²SCAN+rVV10 gave after the learned potential's quench.", "known_error": "It was about 4% under the measured density in 32 chalcogenide glasses and films.", "g_per_cm3": 5.71}, "thermal_conductivity": {"method": "Calculated by the harmonic theory of Allen and Feldman, in r²SCAN+rVV10 without spin, by our plane-wave PAW DFT code. That relaxed the cell's atoms again at its volume, to 0.003 eV/Å, and found its force constants by perturbation theory, at 300 eV and Γ. They were interpolated to 4×4×4 wavevectors, with the long-ranged forces of the Born charges. A mode's diffusivity sums its couplings to the others by the heat flux, and we gave that sum's delta function a Gaussian's standard deviation of 0.31 meV, which is four spacings of the lower half of the modes. The modes have Bose–Einstein statistics, and the structure is frozen at every temperature. Anharmonicity, the long free paths of sound waves, any electrons' heat and a film's interfaces are left out.", "known_error": "It usually reads low, and it failed its check on changes. For about 35 chalcogenide glasses and films at room temperature, it gave a median of about 0.75 of the measured value, and 0.6 to 1.15 for eight in ten. Most bulk selenides read about 0.7, as did Ge₂Sb₂Te₅, the best-measured film, while one laboratory's films and two Te-rich glasses mostly read high. It followed the changes among bulk Ge–Ga–Se glasses, but among like tellurides it did worse than assuming none. Other temperatures are unchecked, and many such glasses soften or crystallise below 600 K.", "cautions": ["Some of these results are doubtful; see the notes after them."], "at_300_k_w_per_m_k": 0.166, "along_x_y_and_z_at_300_k_w_per_m_k": [0.16, 0.166, 0.173], "by_temperature_w_per_m_k": {"100 K": 0.154, "150 K": 0.162, "200 K": 0.164, "250 K": 0.166, "300 K": 0.166, "400 K": 0.167, "500 K": 0.168, "600 K": 0.168}, "notes_on_the_results": {"cautions": ["In this cell, some interpolated modes away from Γ are imaginary, and are left out."]}}, "dielectric_response": {"method": "Perturbation theory in r²SCAN+rVV10 by our DFT code, on one shifted k-point, with the ions' part from the harmonic modes at Γ. One soft mode can dominate that part in a cell.", "known_error": "These weren't checked against measurements, and defect levels in a quenched cell's gap can inflate them. In 99 chalcogenide cells the electronic constant was a median 6% above that of a method in VASP, and the static one 9%. In this cell, the program warned that the k-points may be too few for this response.", "electronic_dielectric_constant": 21.3, "static_dielectric_constant": 45.4, "mean_born_charges_e": {"Sb": 1.68, "Se": -2.67, "Te": -2.1}}, "notes_on_the_results": {"remarks": ["3 of the 6 melts showed Bragg peaks at first, and ended amorphous only when cooled again, faster.", "One melt gave no relaxation. The relaxation stalled."]}, "run_times": ["r²SCAN+rVV10 relaxation, perturbation theory with a field and Allen–Feldman sums in our DFT code (100 atoms): 1,246 s on 16 vCPUs (AMD EPYC)."]}